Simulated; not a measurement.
{"formula": "TlAsS2", "space_group": "P2_1/c", "property": "electric field gradients and quadrupole couplings", "method": {"name": "r²SCAN+rVV10", "program": "dft", "known_error": "In our tests on 74 crystals, 83 quadrupole couplings of various elements lay typically 10% from the measured ones, and within 25% four times in five, though small ones can be far off."}, "notes": ["The gradients are for atoms at rest. Vzz is the tensor's principal value of largest size. A coupling is the size of eQVzz/h, for the isotope's tabulated quadrupole moment Q (Stone, IAEA, INDC(NDS)-0833, 2021). A site's number counts its element's sites in the structure's order.", "Spin–orbit coupling is left out, which can move the gradients at and beside Tl. In our tests it moved some heavy elements' by next to nothing, and Bi's in Bi₂Se₃ by over half.", "We haven't compared a gradient at Tl1 and Tl2 with measurement, so the known error doesn't cover it.", "The remaining notes are on the crystal's structure and ground state.", "The gap in r²SCAN+rVV10 is typically 20 to 30% too narrow, by our tests."], "caution": "Some of these results are doubtful; see the notes after them.", "structure": {"cell": {"a": 6.097, "b": 11.36, "c": 12.3, "beta": 104.65}, "sites": [["Tl", "4e", 0.165, 0.1864, 0.0539], ["Tl", "4e", 0.2677, 0.5572, 0.8992], ["As", "4e", 0.2244, 0.6648, 0.1941], ["As", "4e", 0.4635, 0.0886, 0.8632], ["S", "4e", 0.1874, 0.5577, 0.6497], ["S", "4e", 0.2679, 0.0388, 0.681], ["S", "4e", 0.2788, 0.6851, 0.3754], ["S", "4e", 0.421, 0.2109, 0.3319]], "relaxed_in": "r²SCAN+rVV10", "starting_structure": "a measured one from the Crystallography Open Database"}, "values": {"sites": {"Tl1": {"Vzz_1e21_V_per_m2": 8.61, "asymmetry": 0.83}, "Tl2": {"Vzz_1e21_V_per_m2": -12.6, "asymmetry": 0.66}, "As1": {"Vzz_1e21_V_per_m2": -20.7, "asymmetry": 0.31, "Vzz_axis": "at 38° to its shortest bond (to S)", "isotope": "75As", "quadrupole_coupling_size_MHz": 156, "highest_NQR_line_MHz": 79.2}, "As2": {"Vzz_1e21_V_per_m2": -20.1, "asymmetry": 0.29, "Vzz_axis": "at 40° to its shortest bond (to S)", "isotope": "75As", "quadrupole_coupling_size_MHz": 151, "highest_NQR_line_MHz": 76.8}, "S1": {"Vzz_1e21_V_per_m2": 15.3, "asymmetry": 0.14, "isotope": "33S", "quadrupole_coupling_size_MHz": 25.6, "highest_NQR_line_MHz": 12.8}, "S2": {"Vzz_1e21_V_per_m2": -14.9, "asymmetry": 0.57, "isotope": "33S", "quadrupole_coupling_size_MHz": 25.1, "highest_NQR_line_MHz": 13.2}, "S3": {"Vzz_1e21_V_per_m2": 15.3, "asymmetry": 0.09, "isotope": "33S", "quadrupole_coupling_size_MHz": 25.6, "highest_NQR_line_MHz": 12.8}, "S4": {"Vzz_1e21_V_per_m2": -16.6, "asymmetry": 0.51, "isotope": "33S", "quadrupole_coupling_size_MHz": 27.9, "highest_NQR_line_MHz": 14.5}}}, "ground_state": {"method": "r²SCAN+rVV10", "program": "dft", "energy_above_hull_meV_per_atom": 0, "magnetic_order": "none"}, "notes_on_the_results": {"notes": ["By Löwdin's projections, As1's p orbital along the axis of Vzz holds 1.11 electrons, and the two across it 0.82 each on average; As2's p orbital along the axis of Vzz holds 1.11 electrons, and the two across it 0.82 each on average. These counts move charge from anions to cations, so they compare only between sites with like neighbours, and to about 0.03 electron. In our tests such counts followed large changes of a gradient, but not always those of about 10%.", "Where the asymmetry is near 1, Vzz's sign and axis say little.", "The remaining notes are on the crystal's structure and ground state.", "Learned potentials relaxed some other structures of this formula and put them higher, and DFT didn't calculate them, so one may still be lower."]}, "run_times": {"this_property": ["r²SCAN+rVV10 single point with electric field gradients (32 atoms, 54 k-points): 23 s on 16 vCPUs (AMD EPYC).", "r²SCAN+rVV10 single point (32 atoms, 54 k-points): 55 s on 16 vCPUs (Intel Xeon).", "Together these used 21 vCPU-minutes."]}}